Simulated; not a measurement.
{"material": "amorphous Hf₀.₆P₀.₄O₂.₂ on GaN", "family": "amorphous insulators on GaN and silicon carbide", "design": {"channel": "GaN", "host": "Hf", "guest": "P", "share": 0.4, "nitrogen": 0}, "what": "one periodic stack of amorphous Hf₀.₆P₀.₄O₂.₂ and GaN(0001), with two interfaces", "formula": "Ga120Hf21H18N120O86P14", "method": "Quenched from the melt with the learned potential PET-MAD, and partly relaxed in r²SCAN with the channel's inner planes held. The barriers use this stack's line-up, HSE06 edges for the channel, and dielectric-dependent PBE0 edges for the vibrating glass. The channel is two mirrored halves, whose backs are capped with hydrogen and face each other across a gap.", "check_against_measurements": {"summary": "Barriers for holes were compared with 18 photoemission values from three groups, mostly of simple oxides on GaN. A change of insulator within one group's values was 0.63 eV off, against 1.03 eV for predicting no change, but among the metal oxides alone it was hardly better than predicting no change. Barriers for electrons failed the same check (1.6 eV off, no better than no change), and oxynitrides, the interface's own dipole and the other properties are unchecked.", "properties": {"barrier for holes": {"bar": "missed, with an error in a change of 0.63 eV, where 0.5 was allowed and predicting no change gives 1.03", "least_change_taken_as_resolved": "0.65 eV"}}, "failed": {"barrier for electrons": "an error in a change of 1.63 eV, against a bar of 0.50 and 1.60 for predicting no change"}}, "known_limit": "Against 12 measured cases on GaN and SiC, ten of this method's conduction edges were within about 0.8 eV, as often high as low. MgO's was about 3 eV too low, and that of an oxide of Al and Ti 1.5 eV too high. So a change in the barrier for electrons between insulators was no better than predicting none.", "caveats": ["By our own rule, a cell is partly crystallised if its cations' strongest Bragg peak is over half a perfect crystal's. Glassy ones have 0.15 to 0.4 of it, and some lie between.", "The hybrid's gaps of these glasses can miss those of real films by about 2 eV either way. Silica's is 9.9 eV against a measured 8.9 (Afanas'ev and Stesmans, 2000), and MgO's barriers on GaN are 2.3 eV for holes and 0.1 for electrons, against a measured 1.2 and 2.8 (Supardan and colleagues, 2019)."], "against_photoemission": "This very pair wasn't compared. In the check's HfO₂ on GaN, the barrier for holes is 0.31 eV above the median of 2 series of measurements (whose values span 1.3 eV). This design may miss by another amount.", "quench_ps": 13.8, "partly_crystallised": false, "strongest_bragg_peak_of_the_cations": 0.285, "barriers_ev": {"electrons": 2.819, "holes": 1.598}, "r2scan_gap_at_one_k_point_ev": 2.376, "largest_force_left_ev_angstrom": 0.365, "structure_from_learned_potential": {"lattice_angstrom": [[9.567, 5.524, 0.0], [-9.567, 5.524, 0.0], [0.0, 0.0, 47.571]], "sites_fractional": [["Ga", 0.9997, 0.5003, 0.5889], ["Ga", 0.1713, 0.8324, 0.5892], ["Ga", 0.9956, 0.9947, 0.5905], ["Ga", 0.1662, 0.3304, 0.5831], ["Ga", 0.3332, 0.6641, 0.5886], ["Ga", 0.3367, 0.165, 0.5909], ["Ga", 0.5003, 0.494, 0.5892], ["Ga", 0.6673, 0.83, 0.5915], ["Ga", 0.5047, 0.996, 0.5931], ["Ga", 0.664, 0.3273, 0.5889], ["Ga", 0.8366, 0.6632, 0.5892], ["Ga", 0.8365, 0.1623, 0.5906], ["N", 0.1668, 0.6641, 0.5758], ["N", 0.3415, 0.0005, 0.5771], ["N", 0.1646, 0.1616, 0.5767], ["N", 0.3345, 0.4956, 0.5752], ["N", 0.5018, 0.8321, 0.5768], ["N", 0.4972, 0.3288, 0.5754], ["N", 0.6684, 0.6628, 0.577], ["N", 0.8319, 0.9938, 0.5761], ["N", 0.6693, 0.1613, 0.5775], ["N", 0.8315, 0.4951, 0.5757], ["N", 0.0015, 0.8315, 0.5763], ["N", 0.0005, 0.334, 0.5762], ["Ga", 0.1668, 0.6666, 0.535], ["Ga", 0.3357, 0.0004, 0.536], ["Ga", 0.1665, 0.1641, 0.5349], ["Ga", 0.335, 0.5008, 0.5342], ["Ga", 0.5012, 0.8347, 0.5358], ["Ga", 0.4993, 0.3326, 0.535], ["Ga", 0.6673, 0.667, 0.5357], ["Ga", 0.8328, 0.9986, 0.5355], ["Ga", 0.6663, 0.1648, 0.536], ["Ga", 0.8326, 0.4994, 0.535], ["Ga", 0.0001, 0.8331, 0.5354], ["Ga", 0.9983, 0.3333, 0.5346], ["N", 0.0, 0.5, 0.5218], ["N", 0.1667, 0.8333, 0.5218], ["N", 0.0, 0.0, 0.5218], ["N", 0.1667, 0.3333, 0.5218], ["N", 0.3333, 0.6667, 0.5218], ["N", 0.3333, 0.1667, 0.5218], ["N", 0.5, 0.5, 0.5218], ["N", 0.6667, 0.8333, 0.5218], ["N", 0.5, 0.0, 0.5218], ["N", 0.6667, 0.3333, 0.5218], ["N", 0.8333, 0.6667, 0.5218], ["N", 0.8333, 0.1667, 0.5218], ["Ga", 0.0, 0.5, 0.4806], ["Ga", 0.1667, 0.8333, 0.4806], ["Ga", 0.0, 0.0, 0.4806], ["Ga", 0.1667, 0.3333, 0.4806], ["Ga", 0.3333, 0.6667, 0.4806], ["Ga", 0.3333, 0.1667, 0.4806], ["Ga", 0.5, 0.5, 0.4806], ["Ga", 0.6667, 0.8333, 0.4806], ["Ga", 0.5, 0.0, 0.4806], ["Ga", 0.6667, 0.3333, 0.4806], ["Ga", 0.8333, 0.6667, 0.4806], ["Ga", 0.8333, 0.1667, 0.4806], ["N", 0.1667, 0.6667, 0.4672], ["N", 0.3333, 1.0, 0.4672], ["N", 0.1667, 0.1667, 0.4672], ["N", 0.3333, 0.5, 0.4672], ["N", 0.5, 0.8333, 0.4672], ["N", 0.5, 0.3333, 0.4672], ["N", 0.6667, 0.6667, 0.4672], ["N", 0.8333, 1.0, 0.4672], ["N", 0.6667, 0.1667, 0.4672], ["N", 0.8333, 0.5, 0.4672], ["N", 0.0, 0.8333, 0.4672], ["N", 1.0, 0.3333, 0.4672], ["Ga", 0.1667, 0.6667, 0.426], ["Ga", 0.3333, 1.0, 0.426], ["Ga", 0.1667, 0.1667, 0.426], ["Ga", 0.3333, 0.5, 0.426], ["Ga", 0.5, 0.8333, 0.426], ["Ga", 0.5, 0.3333, 0.426], ["Ga", 0.6667, 0.6667, 0.426], ["Ga", 0.8333, 1.0, 0.426], ["Ga", 0.6667, 0.1667, 0.426], ["Ga", 0.8333, 0.5, 0.426], ["Ga", 0.0, 0.8333, 0.426], ["Ga", 1.0, 0.3333, 0.426], ["N", 0.0, 0.5, 0.4126], ["N", 0.1667, 0.8333, 0.4126], ["N", 0.0, 0.0, 0.4126], ["N", 0.1667, 0.3333, 0.4126], ["N", 0.3333, 0.6667, 0.4126], ["N", 0.3333, 0.1667, 0.4126], ["N", 0.5, 0.5, 0.4126], ["N", 0.6667, 0.8333, 0.4126], ["N", 0.5, 0.0, 0.4126], ["N", 0.6667, 0.3333, 0.4126], ["N", 0.8333, 0.6667, 0.4126], ["N", 0.8333, 0.1667, 0.4126], ["Ga", 0.0, 0.5, 0.3714], ["Ga", 0.1667, 0.8333, 0.3714], ["Ga", 0.0, 0.0, 0.3714], ["Ga", 0.1667, 0.3333, 0.3714], ["Ga", 0.3333, 0.6667, 0.3714], ["Ga", 0.3333, 0.1667, 0.3714], ["Ga", 0.5, 0.5, 0.3714], ["Ga", 0.6667, 0.8333, 0.3714], ["Ga", 0.5, 0.0, 0.3714], ["Ga", 0.6667, 0.3333, 0.3714], ["Ga", 0.8333, 0.6667, 0.3714], ["Ga", 0.8333, 0.1667, 0.3714], ["N", 0.1667, 0.6667, 0.358], ["N", 0.3333, 1.0, 0.358], ["N", 0.1667, 0.1667, 0.358], ["N", 0.3333, 0.5, 0.358], ["N", 0.5, 0.8333, 0.358], ["N", 0.5, 0.3333, 0.358], ["N", 0.6667, 0.6667, 0.358], ["N", 0.8333, 1.0, 0.358], ["N", 0.6667, 0.1667, 0.358], ["N", 0.8333, 0.5, 0.358], ["N", 0.0, 0.8333, 0.358], ["N", 1.0, 0.3333, 0.358], ["H", 0.3333, 1.0, 0.3365], ["H", 0.1667, 0.1667, 0.3365], ["H", 0.3333, 0.5, 0.3365], ["H", 0.5, 0.8333, 0.3365], ["H", 0.6667, 0.6667, 0.3365], ["H", 0.6667, 0.1667, 0.3365], ["H", 0.8333, 0.5, 0.3365], ["H", 0.0, 0.8333, 0.3365], ["H", 1.0, 0.3333, 0.3365], ["Ga", 0.9966, 0.4992, 0.0007], ["Ga", 0.1672, 0.8396, 0.9973], ["Ga", 0.0032, 0.0085, 0.9973], ["Ga", 0.1643, 0.3345, 0.001], ["Ga", 0.3362, 0.6656, 0.9993], ["Ga", 0.3311, 0.1715, 0.0004], ["Ga", 0.4989, 0.5024, 0.001], ["Ga", 0.6667, 0.8395, 0.0001], ["Ga", 0.4945, 0.9958, 0.0001], ["Ga", 0.6651, 0.3326, 0.0027], ["Ga", 0.8334, 0.6688, 0.9998], ["Ga", 0.8317, 0.1678, 0.0009], ["N", 0.1674, 0.669, 0.0107], ["N", 0.332, 0.0039, 0.0135], ["N", 0.1646, 0.1674, 0.0141], ["N", 0.3322, 0.5009, 0.0142], ["N", 0.4978, 0.8316, 0.014], ["N", 0.4999, 0.3364, 0.0135], ["N", 0.6671, 0.6711, 0.0128], ["N", 0.8365, 0.0038, 0.0131], ["N", 0.6622, 0.1622, 0.0141], ["N", 0.8323, 0.5032, 0.0143], ["N", 0.9993, 0.8384, 0.0118], ["N", 0.9974, 0.3345, 0.0144], ["Ga", 0.1673, 0.6677, 0.0535], ["Ga", 0.3331, 0.0004, 0.0542], ["Ga", 0.1659, 0.1659, 0.0546], ["Ga", 0.3331, 0.5003, 0.0548], ["Ga", 0.4998, 0.8331, 0.0546], ["Ga", 0.4994, 0.3334, 0.0548], ["Ga", 0.6672, 0.6676, 0.0542], ["Ga", 0.8347, 0.0007, 0.0542], ["Ga", 0.6659, 0.1651, 0.0548], ["Ga", 0.8336, 0.501, 0.0549], ["Ga", 0.0006, 0.8349, 0.0534], ["Ga", 0.9998, 0.3333, 0.0549], ["N", 0.0, 0.5, 0.0681], ["N", 0.1667, 0.8333, 0.0681], ["N", 0.0, 0.0, 0.0681], ["N", 0.1667, 0.3333, 0.0681], ["N", 0.3333, 0.6667, 0.0681], ["N", 0.3333, 0.1667, 0.0681], ["N", 0.5, 0.5, 0.0681], ["N", 0.6667, 0.8333, 0.0681], ["N", 0.5, 0.0, 0.0681], ["N", 0.6667, 0.3333, 0.0681], ["N", 0.8333, 0.6667, 0.0681], ["N", 0.8333, 0.1667, 0.0681], ["Ga", 0.0, 0.5, 0.1092], ["Ga", 0.1667, 0.8333, 0.1092], ["Ga", 0.0, 0.0, 0.1092], ["Ga", 0.1667, 0.3333, 0.1092], ["Ga", 0.3333, 0.6667, 0.1092], ["Ga", 0.3333, 0.1667, 0.1092], ["Ga", 0.5, 0.5, 0.1092], ["Ga", 0.6667, 0.8333, 0.1092], ["Ga", 0.5, 0.0, 0.1092], ["Ga", 0.6667, 0.3333, 0.1092], ["Ga", 0.8333, 0.6667, 0.1092], ["Ga", 0.8333, 0.1667, 0.1092], ["N", 0.1667, 0.6667, 0.1226], ["N", 0.3333, 1.0, 0.1226], ["N", 0.1667, 0.1667, 0.1226], ["N", 0.3333, 0.5, 0.1226], ["N", 0.5, 0.8333, 0.1226], ["N", 0.5, 0.3333, 0.1226], ["N", 0.6667, 0.6667, 0.1226], ["N", 0.8333, 1.0, 0.1226], ["N", 0.6667, 0.1667, 0.1226], ["N", 0.8333, 0.5, 0.1226], ["N", 0.0, 0.8333, 0.1226], ["N", 1.0, 0.3333, 0.1226], ["Ga", 0.1667, 0.6667, 0.1638], ["Ga", 0.3333, 1.0, 0.1638], ["Ga", 0.1667, 0.1667, 0.1638], ["Ga", 0.3333, 0.5, 0.1638], ["Ga", 0.5, 0.8333, 0.1638], ["Ga", 0.5, 0.3333, 0.1638], ["Ga", 0.6667, 0.6667, 0.1638], ["Ga", 0.8333, 1.0, 0.1638], ["Ga", 0.6667, 0.1667, 0.1638], ["Ga", 0.8333, 0.5, 0.1638], ["Ga", 0.0, 0.8333, 0.1638], ["Ga", 1.0, 0.3333, 0.1638], ["N", 0.0, 0.5, 0.1772], ["N", 0.1667, 0.8333, 0.1772], ["N", 0.0, 0.0, 0.1772], ["N", 0.1667, 0.3333, 0.1772], ["N", 0.3333, 0.6667, 0.1772], ["N", 0.3333, 0.1667, 0.1772], ["N", 0.5, 0.5, 0.1772], ["N", 0.6667, 0.8333, 0.1772], ["N", 0.5, 0.0, 0.1772], ["N", 0.6667, 0.3333, 0.1772], ["N", 0.8333, 0.6667, 0.1772], ["N", 0.8333, 0.1667, 0.1772], ["Ga", 0.0, 0.5, 0.2184], ["Ga", 0.1667, 0.8333, 0.2184], ["Ga", 0.0, 0.0, 0.2184], ["Ga", 0.1667, 0.3333, 0.2184], ["Ga", 0.3333, 0.6667, 0.2184], ["Ga", 0.3333, 0.1667, 0.2184], ["Ga", 0.5, 0.5, 0.2184], ["Ga", 0.6667, 0.8333, 0.2184], ["Ga", 0.5, 0.0, 0.2184], ["Ga", 0.6667, 0.3333, 0.2184], ["Ga", 0.8333, 0.6667, 0.2184], ["Ga", 0.8333, 0.1667, 0.2184], ["N", 0.1667, 0.6667, 0.2318], ["N", 0.3333, 1.0, 0.2318], ["N", 0.1667, 0.1667, 0.2318], ["N", 0.3333, 0.5, 0.2318], ["N", 0.5, 0.8333, 0.2318], ["N", 0.5, 0.3333, 0.2318], ["N", 0.6667, 0.6667, 0.2318], ["N", 0.8333, 1.0, 0.2318], ["N", 0.6667, 0.1667, 0.2318], ["N", 0.8333, 0.5, 0.2318], ["N", 0.0, 0.8333, 0.2318], ["N", 1.0, 0.3333, 0.2318], ["H", 0.3333, 1.0, 0.2533], ["H", 0.1667, 0.1667, 0.2533], ["H", 0.3333, 0.5, 0.2533], ["H", 0.5, 0.8333, 0.2533], ["H", 0.6667, 0.6667, 0.2533], ["H", 0.6667, 0.1667, 0.2533], ["H", 0.8333, 0.5, 0.2533], ["H", 0.0, 0.8333, 0.2533], ["H", 1.0, 0.3333, 0.2533], ["P", 0.9254, 0.5776, 0.6463], ["O", 0.7493, 0.3845, 0.7654], ["O", 0.8283, 0.6639, 0.9612], ["O", 0.784, 0.3348, 0.7162], ["P", 0.555, 0.9712, 0.6641], ["O", 0.5957, 0.5237, 0.7592], ["O", 0.4994, 0.7034, 0.7603], ["O", 0.5143, 0.356, 0.8414], ["O", 0.3307, 0.4728, 0.922], ["O", 0.4739, 0.0337, 0.9128], ["O", 0.4119, 0.4959, 0.8652], ["Hf", 0.1693, 0.987, 0.6473], ["O", 0.0171, 0.1976, 0.8497], ["O", 0.8354, 0.2649, 0.8271], ["P", 0.4417, 0.58, 0.9421], ["O", 0.4607, 0.5166, 0.8135], ["Hf", 0.1764, 0.6898, 0.7633], ["O", 0.0657, 0.1972, 0.6742], ["Hf", 0.9465, 0.5253, 0.7037], ["O", 0.381, 0.6626, 0.9599], ["O", 0.4961, 0.0444, 0.6822], ["O", 0.8883, 0.6285, 0.8557], ["O", 0.6579, 0.6154, 0.8481], ["Hf", 0.4929, 0.0344, 0.7713], ["O", 0.355, 0.732, 0.9024], ["Hf", 0.316, 0.0257, 0.9386], ["O", 0.1304, 0.2181, 0.7311], ["O", 0.1793, 0.843, 0.6269], ["O", 0.7519, 0.888, 0.7637], ["O", 0.1715, 0.8721, 0.9599], ["P", 0.7465, 0.718, 0.6956], ["O", 0.7094, 0.0337, 0.6712], ["Hf", 0.4276, 0.685, 0.7153], ["O", 0.3306, 0.4866, 0.7323], ["O", 0.0006, 0.0465, 0.9575], ["P", 0.9924, 0.2043, 0.8827], ["O", 0.2305, 0.0965, 0.9125], ["O", 0.0617, 0.4405, 0.7004], ["O", 0.2973, 0.131, 0.7397], ["Hf", 0.6388, 0.2653, 0.8333], ["O", 0.5234, 0.9805, 0.6329], ["O", 0.6356, 0.7317, 0.7121], ["O", 0.2832, 0.2909, 0.7746], ["Hf", 0.8231, 0.9532, 0.9331], ["O", 0.7326, 0.1568, 0.7587], ["O", 0.5534, 0.911, 0.7371], ["P", 0.8028, 0.6516, 0.8335], ["O", 0.8429, 0.8001, 0.9189], ["O", 0.8668, 0.8067, 0.8254], ["O", 0.9867, 0.5079, 0.6279], ["Hf", 0.5953, 0.4147, 0.6544], ["O", 0.5742, 0.0963, 0.8549], ["Hf", 0.4974, 0.8607, 0.9306], ["O", 0.3204, 0.1822, 0.9616], ["O", 0.4937, 0.5079, 0.962], ["P", 0.8456, 0.6683, 0.9292], ["O", 0.6282, 0.3129, 0.6259], ["P", 0.6026, 0.8615, 0.7627], ["O", 0.4538, 0.9579, 0.9626], ["Hf", 0.8917, 0.0473, 0.657], ["O", 0.2319, 0.561, 0.8395], ["O", 0.9963, 0.98, 0.6299], ["O", 0.0895, 0.0528, 0.7708], ["O", 0.5498, 0.1834, 0.7379], ["P", 0.8186, 0.3281, 0.9526], ["O", 0.9737, 0.083, 0.9016], ["Hf", 0.6556, 0.1509, 0.8922], ["O", 0.857, 0.644, 0.6287], ["O", 0.8841, 0.157, 0.6263], ["O", 0.5, 0.4904, 0.6285], ["O", 0.9818, 0.6766, 0.9189], ["Hf", 0.184, 0.3636, 0.6992], ["O", 0.4662, 0.3022, 0.6843], ["Hf", 0.4172, 0.4959, 0.7714], ["O", 0.3435, 0.6369, 0.6253], ["O", 0.1637, 0.3291, 0.9636], ["O", 0.9064, 0.0994, 0.8051], ["O", 0.6774, 0.8892, 0.9628], ["O", 0.2208, 0.0028, 0.6868], ["O", 0.8649, 0.2164, 0.8827], ["O", 0.0708, 0.5197, 0.8855], ["Hf", 0.8908, 0.5125, 0.8902], ["O", 0.8085, 0.6438, 0.7142], ["Hf", 0.4921, 0.6577, 0.6485], ["O", 0.9278, 0.7735, 0.7722], ["Hf", 0.3993, 0.1277, 0.7038], ["O", 0.684, 0.989, 0.9109], ["O", 0.5219, 0.1622, 0.8006], ["Hf", 0.793, 0.5845, 0.7608], ["O", 0.8061, 0.4663, 0.6663], ["O", 0.9508, 0.4599, 0.9626], ["O", 0.4813, 0.8141, 0.6745], ["O", 0.3114, 0.1529, 0.6287], ["Hf", 0.173, 0.216, 0.9334], ["Hf", 0.2618, 0.5487, 0.8844], ["O", 0.72, 0.345, 0.8727], ["O", 0.2596, 0.5667, 0.7853], ["P", 0.9454, 0.226, 0.8224], ["P", 0.1997, 0.1738, 0.7535], ["O", 0.2664, 0.7007, 0.7278], ["O", 0.8549, 0.8581, 0.6831], ["O", 0.5706, 0.919, 0.7893], ["O", 0.076, 0.3561, 0.8087], ["O", 0.1321, 0.319, 0.8945], ["O", 0.3566, 0.5406, 0.6815], ["O", 0.7712, 0.5553, 0.8081], ["O", 0.9887, 0.6017, 0.7428], ["O", 0.7353, 0.539, 0.9138], ["O", 0.6841, 0.3188, 0.9643], ["O", 0.6599, 0.6153, 0.6711], ["P", 0.1614, 0.5249, 0.8115], ["P", 0.7141, 0.2671, 0.7442], ["O", 0.0267, 0.6674, 0.6698], ["O", 0.6629, 0.8146, 0.6297], ["O", 0.2938, 0.886, 0.7717], ["O", 0.5551, 0.699, 0.9251], ["P", 0.5018, 0.4874, 0.8424], ["Hf", 0.9111, 0.9223, 0.7889], ["O", 0.8257, 0.1956, 0.9613], ["O", 0.8068, 0.3303, 0.9208], ["O", 0.0718, 0.5878, 0.8033]]}, "structure_after_r2scan": {"lattice_angstrom": [[9.567, 5.524, 0.0], [-9.567, 5.524, 0.0], [0.0, 0.0, 47.571]], "sites_fractional": [["Ga", 0.0002, 0.5004, 0.5891], ["Ga", 0.1722, 0.8333, 0.5897], ["Ga", 0.9965, 0.9947, 0.5912], ["Ga", 0.1666, 0.3306, 0.5836], ["Ga", 0.3338, 0.6636, 0.5886], ["Ga", 0.3365, 0.1644, 0.591], ["Ga", 0.5007, 0.4936, 0.5894], ["Ga", 0.667, 0.8292, 0.5914], ["Ga", 0.5052, 0.996, 0.5926], ["Ga", 0.6647, 0.3271, 0.5889], ["Ga", 0.8375, 0.6633, 0.5894], ["Ga", 0.8372, 0.162, 0.5908], ["N", 0.1674, 0.6647, 0.5761], ["N", 0.3417, 0.0005, 0.5771], ["N", 0.1648, 0.1615, 0.5769], ["N", 0.3353, 0.4953, 0.5752], ["N", 0.5019, 0.8317, 0.5766], ["N", 0.4977, 0.3285, 0.5755], ["N", 0.6691, 0.6623, 0.5771], ["N", 0.8329, 0.9935, 0.5764], ["N", 0.6701, 0.1613, 0.5774], ["N", 0.8324, 0.4954, 0.5757], ["N", 0.0022, 0.8319, 0.5766], ["N", 0.001, 0.3344, 0.5763], ["Ga", 0.1668, 0.6669, 0.5352], ["Ga", 0.3357, 0.0004, 0.536], ["Ga", 0.1664, 0.1641, 0.5351], ["Ga", 0.335, 0.5007, 0.5343], ["Ga", 0.5012, 0.8345, 0.5358], ["Ga", 0.4993, 0.3327, 0.5351], ["Ga", 0.6674, 0.6668, 0.5358], ["Ga", 0.833, 0.9985, 0.5357], ["Ga", 0.6664, 0.165, 0.536], ["Ga", 0.8327, 0.4995, 0.535], ["Ga", 0.0002, 0.8333, 0.5356], ["Ga", 0.9985, 0.3335, 0.5347], ["N", 0.0, 0.5, 0.5218], ["N", 0.1667, 0.8333, 0.5218], ["N", 0.0, 0.0, 0.5218], ["N", 0.1667, 0.3333, 0.5218], ["N", 0.3333, 0.6667, 0.5218], ["N", 0.3333, 0.1667, 0.5218], ["N", 0.5, 0.5, 0.5218], ["N", 0.6667, 0.8333, 0.5218], ["N", 0.5, 0.0, 0.5218], ["N", 0.6667, 0.3333, 0.5218], ["N", 0.8333, 0.6667, 0.5218], ["N", 0.8333, 0.1667, 0.5218], ["Ga", 0.0, 0.5, 0.4806], ["Ga", 0.1667, 0.8333, 0.4806], ["Ga", 0.0, 0.0, 0.4806], ["Ga", 0.1667, 0.3333, 0.4806], ["Ga", 0.3333, 0.6667, 0.4806], ["Ga", 0.3333, 0.1667, 0.4806], ["Ga", 0.5, 0.5, 0.4806], ["Ga", 0.6667, 0.8333, 0.4806], ["Ga", 0.5, 0.0, 0.4806], ["Ga", 0.6667, 0.3333, 0.4806], ["Ga", 0.8333, 0.6667, 0.4806], ["Ga", 0.8333, 0.1667, 0.4806], ["N", 0.1667, 0.6667, 0.4672], ["N", 0.3333, 1.0, 0.4672], ["N", 0.1667, 0.1667, 0.4672], ["N", 0.3333, 0.5, 0.4672], ["N", 0.5, 0.8333, 0.4672], ["N", 0.5, 0.3333, 0.4672], ["N", 0.6667, 0.6667, 0.4672], ["N", 0.8333, 1.0, 0.4672], ["N", 0.6667, 0.1667, 0.4672], ["N", 0.8333, 0.5, 0.4672], ["N", 0.0, 0.8333, 0.4672], ["N", 1.0, 0.3333, 0.4672], ["Ga", 0.1667, 0.6667, 0.426], ["Ga", 0.3333, 1.0, 0.426], ["Ga", 0.1667, 0.1667, 0.426], ["Ga", 0.3333, 0.5, 0.426], ["Ga", 0.5, 0.8333, 0.426], ["Ga", 0.5, 0.3333, 0.426], ["Ga", 0.6667, 0.6667, 0.426], ["Ga", 0.8333, 1.0, 0.426], ["Ga", 0.6667, 0.1667, 0.426], ["Ga", 0.8333, 0.5, 0.426], ["Ga", 0.0, 0.8333, 0.426], ["Ga", 1.0, 0.3333, 0.426], ["N", 0.0, 0.5, 0.4126], ["N", 0.1667, 0.8333, 0.4126], ["N", 0.0, 0.0, 0.4126], ["N", 0.1667, 0.3333, 0.4126], ["N", 0.3333, 0.6667, 0.4126], ["N", 0.3333, 0.1667, 0.4126], ["N", 0.5, 0.5, 0.4126], ["N", 0.6667, 0.8333, 0.4126], ["N", 0.5, 0.0, 0.4126], ["N", 0.6667, 0.3333, 0.4126], ["N", 0.8333, 0.6667, 0.4126], ["N", 0.8333, 0.1667, 0.4126], ["Ga", 0.0, 0.5, 0.3714], ["Ga", 0.1667, 0.8333, 0.3714], ["Ga", 0.0, 0.0, 0.3714], ["Ga", 0.1667, 0.3333, 0.3714], ["Ga", 0.3333, 0.6667, 0.3714], ["Ga", 0.3333, 0.1667, 0.3714], ["Ga", 0.5, 0.5, 0.3714], ["Ga", 0.6667, 0.8333, 0.3714], ["Ga", 0.5, 0.0, 0.3714], ["Ga", 0.6667, 0.3333, 0.3714], ["Ga", 0.8333, 0.6667, 0.3714], ["Ga", 0.8333, 0.1667, 0.3714], ["N", 0.1667, 0.6667, 0.358], ["N", 0.3333, 1.0, 0.358], ["N", 0.1667, 0.1667, 0.358], ["N", 0.3333, 0.5, 0.358], ["N", 0.5, 0.8333, 0.358], ["N", 0.5, 0.3333, 0.358], ["N", 0.6667, 0.6667, 0.358], ["N", 0.8333, 1.0, 0.358], ["N", 0.6667, 0.1667, 0.358], ["N", 0.8333, 0.5, 0.358], ["N", 0.0, 0.8333, 0.358], ["N", 1.0, 0.3333, 0.358], ["H", 0.3333, 1.0, 0.3365], ["H", 0.1667, 0.1667, 0.3365], ["H", 0.3333, 0.5, 0.3365], ["H", 0.5, 0.8333, 0.3365], ["H", 0.6667, 0.6667, 0.3365], ["H", 0.6667, 0.1667, 0.3365], ["H", 0.8333, 0.5, 0.3365], ["H", 0.0, 0.8333, 0.3365], ["H", 1.0, 0.3333, 0.3365], ["Ga", 0.9962, 0.5004, 0.0006], ["Ga", 0.1662, 0.8412, 0.9974], ["Ga", 0.0025, 0.0107, 0.9972], ["Ga", 0.1637, 0.3362, 0.0018], ["Ga", 0.3357, 0.6666, 0.9994], ["Ga", 0.3315, 0.1732, 0.0005], ["Ga", 0.499, 0.5041, 0.0009], ["Ga", 0.6663, 0.8412, 0.9999], ["Ga", 0.4932, 0.9966, 0.9999], ["Ga", 0.6655, 0.3344, 0.0027], ["Ga", 0.8328, 0.6699, 0.0003], ["Ga", 0.8312, 0.1694, 0.0006], ["N", 0.1671, 0.6703, 0.0106], ["N", 0.3315, 0.0054, 0.0136], ["N", 0.1647, 0.1686, 0.0141], ["N", 0.333, 0.5028, 0.0144], ["N", 0.4974, 0.8329, 0.0139], ["N", 0.5003, 0.3384, 0.0135], ["N", 0.6666, 0.6727, 0.0128], ["N", 0.836, 0.0057, 0.013], ["N", 0.6617, 0.1631, 0.014], ["N", 0.8325, 0.5044, 0.0145], ["N", 0.9985, 0.84, 0.0119], ["N", 0.9962, 0.3355, 0.0145], ["Ga", 0.1672, 0.6678, 0.0535], ["Ga", 0.3331, 0.0006, 0.0542], ["Ga", 0.1657, 0.1659, 0.0546], ["Ga", 0.3333, 0.5007, 0.0549], ["Ga", 0.4997, 0.8333, 0.0545], ["Ga", 0.4995, 0.3337, 0.0548], ["Ga", 0.667, 0.6679, 0.0542], ["Ga", 0.8346, 0.001, 0.0541], ["Ga", 0.6657, 0.165, 0.0547], ["Ga", 0.8337, 0.5011, 0.055], ["Ga", 0.0004, 0.8352, 0.0535], ["Ga", 0.9993, 0.3334, 0.055], ["N", 0.0, 0.5, 0.0681], ["N", 0.1667, 0.8333, 0.0681], ["N", 0.0, 0.0, 0.0681], ["N", 0.1667, 0.3333, 0.0681], ["N", 0.3333, 0.6667, 0.0681], ["N", 0.3333, 0.1667, 0.0681], ["N", 0.5, 0.5, 0.0681], ["N", 0.6667, 0.8333, 0.0681], ["N", 0.5, 0.0, 0.0681], ["N", 0.6667, 0.3333, 0.0681], ["N", 0.8333, 0.6667, 0.0681], ["N", 0.8333, 0.1667, 0.0681], ["Ga", 0.0, 0.5, 0.1092], ["Ga", 0.1667, 0.8333, 0.1092], ["Ga", 0.0, 0.0, 0.1092], ["Ga", 0.1667, 0.3333, 0.1092], ["Ga", 0.3333, 0.6667, 0.1092], ["Ga", 0.3333, 0.1667, 0.1092], ["Ga", 0.5, 0.5, 0.1092], ["Ga", 0.6667, 0.8333, 0.1092], ["Ga", 0.5, 0.0, 0.1092], ["Ga", 0.6667, 0.3333, 0.1092], ["Ga", 0.8333, 0.6667, 0.1092], ["Ga", 0.8333, 0.1667, 0.1092], ["N", 0.1667, 0.6667, 0.1226], ["N", 0.3333, 1.0, 0.1226], ["N", 0.1667, 0.1667, 0.1226], ["N", 0.3333, 0.5, 0.1226], ["N", 0.5, 0.8333, 0.1226], ["N", 0.5, 0.3333, 0.1226], ["N", 0.6667, 0.6667, 0.1226], ["N", 0.8333, 1.0, 0.1226], ["N", 0.6667, 0.1667, 0.1226], ["N", 0.8333, 0.5, 0.1226], ["N", 0.0, 0.8333, 0.1226], ["N", 1.0, 0.3333, 0.1226], ["Ga", 0.1667, 0.6667, 0.1638], ["Ga", 0.3333, 1.0, 0.1638], ["Ga", 0.1667, 0.1667, 0.1638], ["Ga", 0.3333, 0.5, 0.1638], ["Ga", 0.5, 0.8333, 0.1638], ["Ga", 0.5, 0.3333, 0.1638], ["Ga", 0.6667, 0.6667, 0.1638], ["Ga", 0.8333, 1.0, 0.1638], ["Ga", 0.6667, 0.1667, 0.1638], ["Ga", 0.8333, 0.5, 0.1638], ["Ga", 0.0, 0.8333, 0.1638], ["Ga", 1.0, 0.3333, 0.1638], ["N", 0.0, 0.5, 0.1772], ["N", 0.1667, 0.8333, 0.1772], ["N", 0.0, 0.0, 0.1772], ["N", 0.1667, 0.3333, 0.1772], ["N", 0.3333, 0.6667, 0.1772], ["N", 0.3333, 0.1667, 0.1772], ["N", 0.5, 0.5, 0.1772], ["N", 0.6667, 0.8333, 0.1772], ["N", 0.5, 0.0, 0.1772], ["N", 0.6667, 0.3333, 0.1772], ["N", 0.8333, 0.6667, 0.1772], ["N", 0.8333, 0.1667, 0.1772], ["Ga", 0.0, 0.5, 0.2184], ["Ga", 0.1667, 0.8333, 0.2184], ["Ga", 0.0, 0.0, 0.2184], ["Ga", 0.1667, 0.3333, 0.2184], ["Ga", 0.3333, 0.6667, 0.2184], ["Ga", 0.3333, 0.1667, 0.2184], ["Ga", 0.5, 0.5, 0.2184], ["Ga", 0.6667, 0.8333, 0.2184], ["Ga", 0.5, 0.0, 0.2184], ["Ga", 0.6667, 0.3333, 0.2184], ["Ga", 0.8333, 0.6667, 0.2184], ["Ga", 0.8333, 0.1667, 0.2184], ["N", 0.1667, 0.6667, 0.2318], ["N", 0.3333, 1.0, 0.2318], ["N", 0.1667, 0.1667, 0.2318], ["N", 0.3333, 0.5, 0.2318], ["N", 0.5, 0.8333, 0.2318], ["N", 0.5, 0.3333, 0.2318], ["N", 0.6667, 0.6667, 0.2318], ["N", 0.8333, 1.0, 0.2318], ["N", 0.6667, 0.1667, 0.2318], ["N", 0.8333, 0.5, 0.2318], ["N", 0.0, 0.8333, 0.2318], ["N", 1.0, 0.3333, 0.2318], ["H", 0.3333, 1.0, 0.2533], ["H", 0.1667, 0.1667, 0.2533], ["H", 0.3333, 0.5, 0.2533], ["H", 0.5, 0.8333, 0.2533], ["H", 0.6667, 0.6667, 0.2533], ["H", 0.6667, 0.1667, 0.2533], ["H", 0.8333, 0.5, 0.2533], ["H", 0.0, 0.8333, 0.2533], ["H", 1.0, 0.3333, 0.2533], ["P", 0.9284, 0.5799, 0.6466], ["O", 0.732, 0.3706, 0.769], ["O", 0.8227, 0.6538, 0.9619], ["O", 0.7657, 0.3597, 0.7176], ["P", 0.5568, 0.9738, 0.6633], ["O", 0.5896, 0.5305, 0.7587], ["O", 0.492, 0.7222, 0.7613], ["O", 0.5154, 0.3679, 0.8431], ["O", 0.3273, 0.47, 0.9222], ["O", 0.4661, 0.0333, 0.9125], ["O", 0.4071, 0.5031, 0.8657], ["Hf", 0.1728, 0.9902, 0.6486], ["O", 0.0207, 0.2158, 0.8501], ["O", 0.8312, 0.2705, 0.8269], ["P", 0.4389, 0.5812, 0.942], ["O", 0.4515, 0.5172, 0.8137], ["Hf", 0.163, 0.6857, 0.7647], ["O", 0.0638, 0.2058, 0.6749], ["Hf", 0.9426, 0.5303, 0.7047], ["O", 0.3778, 0.6626, 0.9599], ["O", 0.5005, 0.0515, 0.6809], ["O", 0.88, 0.6388, 0.8558], ["O", 0.6516, 0.6289, 0.8471], ["Hf", 0.426, 0.0457, 0.7745], ["O", 0.3461, 0.7287, 0.9027], ["Hf", 0.3101, 0.0271, 0.9381], ["O", 0.1767, 0.2176, 0.7262], ["O", 0.1809, 0.8476, 0.6275], ["O", 0.7376, 0.9071, 0.7661], ["O", 0.1666, 0.8774, 0.9603], ["P", 0.7436, 0.7176, 0.6957], ["O", 0.7103, 0.0354, 0.6706], ["Hf", 0.4253, 0.6979, 0.7154], ["O", 0.3221, 0.4987, 0.7334], ["O", 0.0005, 0.0564, 0.9576], ["P", 0.9837, 0.2029, 0.8828], ["O", 0.2242, 0.1, 0.9129], ["O", 0.0583, 0.4437, 0.7035], ["O", 0.3081, 0.1099, 0.746], ["Hf", 0.6351, 0.27, 0.8342], ["O", 0.5259, 0.9836, 0.6322], ["O", 0.6258, 0.7213, 0.7117], ["O", 0.2974, 0.2978, 0.7732], ["Hf", 0.8242, 0.9629, 0.9331], ["O", 0.797, 0.1942, 0.7515], ["O", 0.5614, 0.9125, 0.7296], ["P", 0.7966, 0.6621, 0.8331], ["O", 0.8405, 0.8042, 0.9219], ["O", 0.8622, 0.8157, 0.824], ["O", 0.9902, 0.5112, 0.6281], ["Hf", 0.6, 0.4171, 0.6546], ["O", 0.5739, 0.1008, 0.8552], ["Hf", 0.4918, 0.8603, 0.9305], ["O", 0.3225, 0.1875, 0.9616], ["O", 0.4913, 0.5095, 0.9619], ["P", 0.8411, 0.6693, 0.9301], ["O", 0.631, 0.3155, 0.6259], ["P", 0.592, 0.8838, 0.7593], ["O", 0.448, 0.9572, 0.9625], ["Hf", 0.8948, 0.0522, 0.6577], ["O", 0.2191, 0.5535, 0.84], ["O", 0.0004, 0.9835, 0.6309], ["O", 0.0851, 0.0657, 0.7697], ["O", 0.5559, 0.1676, 0.7403], ["P", 0.8176, 0.3304, 0.9524], ["O", 0.9587, 0.0721, 0.8983], ["Hf", 0.651, 0.1536, 0.8929], ["O", 0.8596, 0.6456, 0.6287], ["O", 0.8884, 0.1586, 0.6263], ["O", 0.501, 0.4902, 0.6286], ["O", 0.9772, 0.6792, 0.9193], ["Hf", 0.1866, 0.3731, 0.6996], ["O", 0.4776, 0.3068, 0.6856], ["Hf", 0.4153, 0.5105, 0.7714], ["O", 0.344, 0.6343, 0.6252], ["O", 0.1641, 0.3374, 0.9645], ["O", 0.896, 0.0956, 0.8077], ["O", 0.6758, 0.8906, 0.9625], ["O", 0.2334, 0.0167, 0.6881], ["O", 0.8568, 0.2164, 0.8824], ["O", 0.0616, 0.5208, 0.8855], ["Hf", 0.8844, 0.5197, 0.8896], ["O", 0.8076, 0.6456, 0.714], ["Hf", 0.492, 0.6572, 0.6487], ["O", 0.9038, 0.774, 0.7698], ["Hf", 0.4132, 0.133, 0.7047], ["O", 0.6775, 0.9925, 0.9115], ["O", 0.4872, 0.1672, 0.805], ["Hf", 0.7822, 0.5761, 0.7618], ["O", 0.8088, 0.4674, 0.6661], ["O", 0.9502, 0.4609, 0.9626], ["O", 0.4788, 0.8171, 0.6734], ["O", 0.3113, 0.1534, 0.6289], ["Hf", 0.1839, 0.2307, 0.9346], ["Hf", 0.2513, 0.5466, 0.8849], ["O", 0.714, 0.3492, 0.873], ["O", 0.2519, 0.5694, 0.7861], ["P", 0.94, 0.2293, 0.8228], ["P", 0.2132, 0.1745, 0.7537], ["O", 0.2681, 0.7207, 0.7299], ["O", 0.8507, 0.8606, 0.684], ["O", 0.5473, 0.9568, 0.7809], ["O", 0.0688, 0.3532, 0.8073], ["O", 0.1189, 0.3164, 0.8968], ["O", 0.3529, 0.5448, 0.6817], ["O", 0.7653, 0.562, 0.8083], ["O", 0.9775, 0.5961, 0.7449], ["O", 0.7299, 0.5441, 0.9139], ["O", 0.6832, 0.3202, 0.9644], ["O", 0.6626, 0.6179, 0.6704], ["P", 0.1507, 0.5207, 0.8118], ["P", 0.7233, 0.2708, 0.7452], ["O", 0.0288, 0.6702, 0.6701], ["O", 0.6596, 0.8138, 0.6295], ["O", 0.2465, 0.8724, 0.7791], ["O", 0.5499, 0.6989, 0.9246], ["P", 0.497, 0.4952, 0.8427], ["Hf", 0.9016, 0.9284, 0.7871], ["O", 0.8244, 0.1969, 0.9608], ["O", 0.8044, 0.3344, 0.9206], ["O", 0.057, 0.5794, 0.8043]]}, "definitions": "The barrier for holes is the channel's valence edge less the insulator's, and that for electrons is the insulator's conduction edge less the channel's. By our own rule, the glass's valence edge passes over one filled level for every 20 anions, which in oxides usually puts it 0.2 to 0.7 eV under the highest, and with nitrogen can put it further. Its conduction edge passes over up to as many empty levels that are spread over fewer than ten atoms.", "run_times": ["r²SCAN and HSE06 on the channel's crystal (4 atoms): 11 s on 16 vCPUs (Intel Xeon).", "melt, quench and vibrations of the glass with PET-MAD, 6 runs (96 atoms): 1,953 to 2,842 s each on 4 vCPUs (AMD EPYC).", "r²SCAN relaxation of the glass in the DFT code, 6 runs (96 atoms): 174 to 412 s each on 16 vCPUs (AMD EPYC, Intel Xeon).", "levels of the glass in the DFT code, once with HSE06 and twice with dielectric-dependent PBE0, 6 runs (96 atoms): 383 to 641 s each on 16 vCPUs (AMD EPYC, Intel Xeon).", "melt and quench of the insulator on the channel with PET-MAD, 10 runs (289 atoms): 849 to 1,989 s each on 16 vCPUs (AMD EPYC, Intel Xeon).", "r²SCAN relaxation of the stack in the DFT code, 10 runs (379 atoms): 580 to 1,267 s each on 16 vCPUs (Intel Xeon)."]}